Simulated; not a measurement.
{"formula": "AuSb2", "space_group": "Pnnm", "property": "relaxed structure and formation energy", "method": {"name": "r²SCAN+rVV10", "program": "our DFT code"}, "notes": ["A learned potential took the relaxation's first steps, and DFT finished it. No distortion of lower symmetry was looked for, except any that an order of spins or orbitals brings, so the crystal may be unstable against one.", "The values with spin–orbit coupling rest on a further run, with no atom moved. All the others leave it out. In our tests on six compounds, our DFT code and VASP differed by 0.01 eV per atom on average in the coupling's effect on the formation energy.", "The hull is built from a list of measured and predicted phases of these elements, in the same method. Most of those were relaxed by a learned potential and then loosely by DFT, which in a few left the potential's cell as it was.", "In our tests the cohesive energies of 22 transition metals missed by 0.4 eV per atom on average, and a compound carries its elements' errors in proportion.", "The states at the Fermi level are averaged over about 0.1 eV.", "The formation energy is relative to fcc Au and rhombohedral Sb."], "structure": {"cell": {"a": 5.424, "b": 6.733, "c": 4.294}, "sites": [["Au", "2a", 0, 0, 0], ["Sb", "4g", 0.2131, 0.3721, 0]], "relaxed_in": "r²SCAN+rVV10", "before_relaxation": {"source": "a calculated one from the Alexandria database", "space_group": "Pnnm", "cell": {"a": 5.508, "b": 6.783, "c": 4.364}, "sites": [["Au", "2a", 0, 0, 0], ["Sb", "4g", 0.2146, 0.3727, 0]]}}, "values": {"formation_energy_eV_per_atom": -0.03, "energy_above_hull_meV_per_atom": 25, "cohesive_energy_eV_per_atom": 3.16, "band_gap_eV": 0.0, "states_at_fermi_level_per_eV_per_atom": 0.44, "unenhanced_sommerfeld_coefficient_mJ_per_K2_per_mol_of_atoms": 1.03, "density_g_per_cm3": 9.33, "volume_Å3_per_atom": 26.13, "magnetic_order": "none", "formation_energy_with_spin_orbit_eV_per_atom": -0.044, "band_gap_with_spin_orbit_eV": 0.0, "states_at_fermi_level_with_spin_orbit_per_eV_per_atom": 0.45, "dimensions_of_bonding": 3, "is_polar": false, "nearest_neighbours_Å": {"Au–Sb": 2.76}, "neighbours": {"Au": "6 Sb (2 at 2.76 and 4 at 2.79 Å) [octahedron, angles 79 to 101°]", "Sb": "3 Au (1 at 2.76 and 2 at 2.79 Å) and 1 Sb at 2.88 Å"}, "lowest_mixture_of_other_formulas": [{"formula": "Au2Sb3", "space_group": "R-3m", "share_of_atoms": 0.833, "formation_energy_eV_per_atom": -0.008, "structure_is_from": "Alexandria"}, {"formula": "Sb", "share_of_atoms": 0.167}], "energy_above_that_mixture_meV_per_atom": -23}, "measured": ["Measured on AuSb2 (Pa-3): band gap 0 eV (a metal, no gap).", "Measured on AuSb2 (C2): band gap 0 eV (a metal, no gap).", "Measured on AuSb2 (aurostibite, Pa-3): density 9.98 g/cm³ (synthetic).", "Measured on AuSb2 (cubic, Pa-3): density 9.98 g/cm³.", "Measured on AuSb2 (Pa-3): formation enthalpy -16.2 kJ/mol (298 K, solution calorimetry in liquid Sb).", "Measured on AuSb2 (Pa-3): formation enthalpy -19.5 kJ/mol (298 K).", "Measured on Sb2Au (Fm-3m): volume 24.57 Å³/atom (diffraction)."], "notes_on_the_results": {"notes": ["The crystal lies 25 meV per atom above another structure of this formula, a measured one (COD 9016730) in space group Pa-3. That structure has a formation energy of −0.055 eV per atom and 25.2 Å³ per atom, and is listed with 12 atoms in its primitive cell. On its own mesh of k-points, that structure's gap is zero in r²SCAN+rVV10.", "No lower state came from starting with parallel spins."], "on_the_method": {"known_error": "On compounds with a large volume per atom in our tests, it missed measured formation enthalpies by 0.06 eV per atom and volumes by 1.7% on average. Its competing phases and elements may have used any of our builds. Put on one zero, their energies agreed within 0.13 meV per atom in nine of ten, but about one magnetic run in fifty ended in another state."}}, "run_times": {"relaxation_and_ground_state": ["The learned potential PET-MAD, first guess at the structure, which DFT may not use (6 atoms): 10 s on 4 vCPUs (AMD EPYC).", "Our DFT code, r²SCAN+rVV10 single point, 5 runs (6 atoms): from 9 s (200 k-points, light settings) to 28 s (560 k-points) on 4 vCPUs (Intel Xeon), summing to 88 s.", "Our DFT code, r²SCAN+rVV10 relaxation (6 atoms, 240 k-points, 9 steps): 10 s on 16 vCPUs (Intel Xeon).", "Our DFT code, r²SCAN+rVV10 single point with band energies (6 atoms, 280 k-points, bands at 246 k-points): 12 s on 16 vCPUs (Intel Xeon).", "Our DFT code, r²SCAN+rVV10 single point with density of states (6 atoms, 180 k-points, 1,440-point k-mesh for the density of states): 6 s on 16 vCPUs (AMD EPYC).", "Our DFT code, r²SCAN+rVV10+SOC single point with density of states (6 atoms, 180 k-points, 1,440-point k-mesh for the density of states): 38 s on 16 vCPUs (Intel Xeon).", "Together these used 24 vCPU-minutes."]}}